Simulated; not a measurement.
{"material": "amorphous Mo₇₂Ti₁₆Ta₁₂", "nominal_atomic_percent": {"Mo": 72.0, "Ta": 12.0, "Ti": 16.0}, "how_its_cells_were_made": "The learned potential PET-MAD-S 1.6 cooled 6 melts of about 100 atoms (starting temperature 2100 to 2600 K) at 17 to 190 K/ps, with its pressure corrected to DFT's, to 45% of their starting temperature, and then to 300 K in a few ps. VASP, in r²SCAN at one k-point, without spin, then relaxed each glass's atoms and volume at 0 K. So fast a quench leaves more disorder than a real glass has, and the composition may really crystallise or unmix.", "cell": "Number 4 of 5. One cell's values scatter about the glass's.", "atoms_in_the_cell": {"Mo": 72, "Ta": 12, "Ti": 16}, "structure": {"method": "A learned potential's quench, relaxed in r²SCAN by VASP.", "cubic_cell_side_angstrom": 11.822, "positions_angstrom": {"Mo": [[1.64, 0.66, 5.69], [3.15, 8.98, 7.9], [10.93, 0.71, 7.28], [2.45, 5.39, 11.74], [4.72, 9.03, 3.46], [0.89, 4.73, 7.26], [2.53, 2.69, 0.74], [11.07, 5.57, 5.16], [0.15, 0.9, 11.73], [4.72, 11.27, 10.38], [1.78, 2.21, 7.73], [6.37, 4.53, 9.42], [4.4, 9.9, 0.9], [9.92, 8.44, 5.56], [9.4, 1.44, 11.52], [5.21, 8.35, 6.07], [2.24, 4.29, 2.63], [11.58, 10.91, 2.28], [8.2, 6.59, 10.2], [6.75, 11.82, 0.65], [10.46, 1.44, 2.25], [5.74, 9.83, 8.13], [2.34, 10.39, 10.59], [0.82, 11.5, 8.85], [0.83, 8.48, 9.1], [9.28, 3.95, 10.43], [3.34, 6.99, 1.75], [6.97, 9.71, 2.2], [7.78, 8.07, 7.03], [5.33, 6.5, 11.43], [0.06, 10.21, 11.56], [7.18, 5.05, 0.57], [11.28, 2.43, 9.36], [10.57, 9.63, 7.78], [8.36, 9.04, 9.38], [2.64, 6.38, 9.16], [6.92, 4.8, 3.7], [10.46, 8.18, 10.49], [4.01, 4.18, 7.83], [8.46, 10.97, 7.41], [8.61, 5.77, 5.68], [1.85, 9.06, 1.86], [3.36, 6.28, 6.62], [2.66, 8.49, 4.95], [10.25, 5.74, 0.36], [10.11, 3.7, 7.21], [0.98, 1.6, 2.93], [1.05, 10.07, 6.43], [8.32, 0.37, 3.08], [2.01, 3.43, 5.26], [11.44, 4.13, 3.04], [0.54, 6.36, 2.12], [4.12, 1.9, 6.38], [8.33, 7.79, 0.57], [2.04, 10.88, 3.77], [5.25, 11.61, 2.93], [1.82, 3.75, 9.83], [4.65, 1.44, 0.5], [6.25, 0.43, 7.18], [10.8, 8.36, 1.5], [0.83, 7.37, 6.73], [6.01, 5.83, 6.33], [4.54, 6.51, 4.03], [0.11, 8.51, 3.97], [6.24, 1.45, 4.7], [10.13, 11.44, 9.71], [7.23, 7.67, 4.32], [8.31, 5.12, 8.15], [3.69, 8.28, 10.79], [9.31, 9.38, 3.22], [6.22, 7.11, 1.96], [8.74, 1.19, 5.88]], "Ta": [[4.72, 4.46, 1.77], [4.18, 10.98, 5.48], [9.1, 10.53, 0.39], [6.84, 3.28, 6.6], [7.31, 11.66, 9.93], [6.92, 2.56, 11.26], [9.27, 6.26, 3.01], [9.0, 3.32, 4.34], [5.17, 1.99, 9.0], [9.06, 3.59, 1.54], [1.0, 7.47, 11.57], [3.55, 1.72, 3.46]], "Ti": [[3.32, 11.65, 8.01], [1.75, 6.06, 4.46], [2.59, 1.34, 10.32], [11.42, 2.46, 5.28], [5.53, 7.13, 8.72], [6.56, 2.39, 2.35], [4.56, 4.02, 4.74], [11.82, 3.55, 0.29], [8.45, 2.01, 8.68], [10.75, 11.23, 4.87], [6.41, 9.13, 11.18], [2.45, 11.78, 1.17], [4.41, 3.99, 10.8], [11.65, 5.48, 9.7], [7.27, 10.42, 5.02], [10.28, 6.88, 7.8]]}}, "density": {"method": "The volume that VASP's r²SCAN gave after the learned potential's quench.", "known_error": "Against 31 measured amorphous metals it was 3% high on average, and its root-mean-square error in a change was 9%.", "g_per_cm3": 9.89}, "resistivity": {"method": "Calculated by the Kubo–Greenwood formula, in r²SCAN without spin, by our plane-wave PAW DFT code, at 500 eV on a shifted 3×3×3 mesh. The formula's delta function is broadened to a half-width of 0.1 eV at 1/e of its height. The conductivity is averaged over the axes. The structure is VASP's relaxed one, with no thermal motion, so the temperature enters only by the Fermi function. Spin–orbit coupling, localisation beyond the cell, and a real sample's impurities, voids and surfaces are left out.", "known_error": "It narrowly missed our bar on 93 measured amorphous metals with under 40% of Mn, Fe and Co. It was about 10% low on average, and the root-mean-square error of the logarithm was 26% (32% among films), against 53% for one constant. By a split made afterwards, the 71 that are based on transition metals give 21% against 28%, with 83% of clearly different pairs in the right order, where our bar is 85%. All ten that measure over 300 µΩ cm came out at 0.4 to 0.7 of that. Only one of the 93 held nitrogen, and none was a boride or phosphide of an early transition metal.", "at_300_k_microohm_cm": 117.0, "at_other_broadenings_microohm_cm": {"0.05 eV": 135.0, "0.2 eV": 112.0, "0.4 eV": 112.0}, "notes_on_the_results": {"cautions": ["Among the checked alloys that were calculated at 100 to 200 µΩ cm, one constant did as well as this method (22%), so a small difference from another such alloy may not be real."]}}, "density_of_states": {"method": "Our sums over the same levels, in r²SCAN without spin, by our plane-wave PAW DFT code, each broadened by exp(−x²/s²) with s = 0.15 eV, and counting both spins.", "known_error": "It wasn't checked against measurements. A measured Sommerfeld coefficient is larger than the bare one, by the electrons' coupling to vibrations and spins.", "at_the_fermi_level_per_ev_and_atom": 0.87}, "run_times": ["r²SCAN ground state and Kubo–Greenwood sums in our DFT code (100 atoms): 369 s on 16 vCPUs (AMD EPYC)."]}